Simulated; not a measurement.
{"material": "amorphous In₆₅Sn₂₅Ge₁₀ oxide", "family": "amorphous oxide semiconductors", "design": {"base": "In", "second": "Sn", "second_percent": 25, "third": "Ge", "third_percent": 10, "fourth": null, "fourth_percent": 0}, "nominal_atomic_percent": {"Ge": 3.74, "In": 24.3, "O": 62.62, "Sn": 9.35}, "method": "One cell of this glass, which learned potentials quenched from the melt and DFT then relaxed. One cell's values scatter about the glass's. Springs kept the hot anions from pairing. So fast a quench leaves more disorder than a real glass has, and the composition may really crystallise or unmix. VASP then calculated the cells in r²SCAN+rVV10 at one k-point, without spin. A cell counts as relaxed if no force is over 0.15 eV/Å. A learned potential proposes how the ions follow a strain or a field, and directions in which it slides are pinned. That can leave one cell's modulus a fifth too high. The moduli are Voigt's averages, an upper bound. Neighbours are counted within 1.32 times the cation's usual distance to its three nearest anions, and their means are over the cations. The mean bond length averages each kind of bond's median. The formation energy is from the elements' crystals and molecules, whose runs had their own cutoff and k-meshes, with no correction. The electrons' responses are plain r²SCAN's. The spectrum is of independent electrons on a finer mesh, with the empty bands raised by HSE06's shift. Tauc's line is fitted where α is 30,000 to 200,000 per cm, and no gap is given where it ends well below the cells' lowest transitions. The index is at 633 nm, from ε∞ in a finite field, with that spectrum's dispersion.", "check_against_measurements": {"summary": "Against measurements on dense films and bulk glasses of oxides and oxynitrides, this method's mean error, and its root-mean-square error in a change, were: density 1% low and 5% (45 cases); Young's modulus 18% low and 21% (29 cases); index 1% high and 3% (34 cases); dielectric constant κ 3% low and 37% (76 cases); Tauc gap 13% low and 23% (31 cases, and 1 with no value). Over amorphous materials of all sorts, they were 1% high and 2% for 50 bond lengths, and 1% high and 13% for 53 coordination numbers. No formation energy or thermal conductivity was compared.", "properties": {"density": {"bar": "met", "least_change_taken_as_resolved": "12%"}, "Young's modulus": {"bar": "missed, with an error in a change of 21% (23% among films), against a bar of 11% and 64% for predicting no change", "least_change_taken_as_resolved": "26%"}, "refractive index": {"bar": "missed, with an error in a change of 4.1% among films, against a bar of 3.5% and 19% for predicting no change", "least_change_taken_as_resolved": "7%"}, "dielectric constant κ": {"bar": "missed, with an error in a change of 37% (45% among films), against a bar of 15% and 90% for predicting no change", "least_change_taken_as_resolved": "57%"}, "mean bond length": {"bar": "missed, with an error in a change of 2.7% among films, against a bar of 2% and 22% for predicting no change", "least_change_taken_as_resolved": "4%"}, "mean coordination number": {"bar": "missed, with an error in a change of 13% (15% among films), against a bar of 10% and 69% for predicting no change", "least_change_taken_as_resolved": "17%"}}}, "atoms_in_the_cell": {"Ge": 3, "In": 24, "O": 62, "Sn": 10}, "density_g_per_cm3": 6.775, "youngs_modulus_gpa": 117.728, "mean_coordination": 5.703, "mean_bond_length_angstrom": 2.12, "formation_energy_ev_per_atom": -1.808, "bulk_modulus_gpa": 122.528, "shear_modulus_gpa": 43.933, "failures": [], "structure_from_the_learned_potential": {"cubic_cell_side_angstrom": 10.832, "positions_angstrom": {"Ge": [[5.237, 0.976, 1.92], [3.195, 2.312, 7.685], [6.744, 5.708, 10.435]], "In": [[7.585, 0.943, 7.626], [8.306, 9.184, 10.139], [2.632, 2.751, 0.259], [10.624, 2.208, 8.084], [1.23, 2.338, 3.266], [2.452, 10.435, 5.63], [9.205, 6.299, 8.421], [10.59, 8.689, 3.567], [6.14, 8.3, 7.974], [8.735, 0.753, 1.907], [5.638, 8.64, 1.09], [7.183, 2.665, 10.406], [4.751, 0.01, 9.502], [8.515, 3.86, 3.024], [1.567, 5.013, 8.523], [0.381, 0.423, 10.497], [6.66, 9.758, 4.632], [3.345, 4.802, 5.391], [10.321, 4.124, 0.432], [5.453, 1.965, 5.094], [2.464, 9.995, 1.66], [8.527, 3.699, 6.558], [3.05, 7.833, 7.474], [3.482, 6.152, 0.109]], "O": [[6.552, 3.095, 6.571], [8.769, 2.831, 1.021], [8.389, 5.71, 0.258], [2.208, 7.058, 9.353], [1.734, 1.122, 1.386], [0.508, 2.567, 10.128], [4.319, 9.372, 8.161], [3.869, 8.828, 5.597], [10.105, 7.264, 6.78], [8.628, 2.625, 8.638], [7.686, 8.438, 1.202], [9.993, 5.23, 2.241], [10.351, 4.604, 7.314], [9.057, 4.938, 4.886], [6.175, 1.432, 9.088], [10.466, 10.614, 2.83], [7.469, 7.134, 9.225], [10.099, 9.719, 5.469], [1.493, 9.144, 6.982], [6.228, 9.408, 9.965], [3.265, 1.548, 9.287], [1.306, 3.753, 1.724], [10.276, 7.976, 1.432], [3.64, 8.172, 1.674], [4.369, 2.442, 1.516], [3.648, 1.221, 6.403], [10.101, 8.256, 9.285], [6.652, 2.928, 3.421], [4.07, 3.304, 4.138], [3.659, 5.057, 1.913], [0.533, 6.835, 4.028], [7.671, 5.666, 6.933], [6.58, 4.501, 9.143], [3.08, 6.336, 4.018], [8.641, 7.665, 3.83], [4.006, 3.849, 7.243], [5.511, 5.5, 5.366], [6.233, 4.252, 0.729], [6.336, 0.338, 6.103], [1.441, 9.477, 10.788], [1.123, 1.096, 4.909], [2.113, 9.382, 3.623], [8.046, 0.262, 3.843], [0.116, 0.19, 8.393], [6.773, 0.996, 1.115], [2.976, 4.395, 9.907], [9.231, 0.083, 0.019], [7.111, 5.641, 3.004], [4.394, 10.606, 0.86], [1.967, 5.952, 6.662], [9.907, 2.313, 3.42], [1.635, 6.477, 1.077], [4.797, 6.598, 7.898], [1.305, 4.307, 4.467], [9.325, 1.716, 6.318], [1.605, 3.035, 7.513], [5.734, 8.423, 3.309], [5.431, 6.761, 0.094], [8.356, 9.797, 8.0], [6.872, 8.145, 5.972], [10.759, 5.631, 9.812], [5.026, 0.409, 3.555]], "Sn": [[5.771, 4.905, 7.335], [5.263, 4.106, 2.54], [10.345, 9.278, 7.424], [1.608, 5.522, 2.793], [8.656, 6.835, 1.964], [0.088, 5.74, 5.641], [0.629, 7.612, 10.632], [3.793, 8.122, 3.745], [9.893, 0.691, 4.659], [7.343, 6.458, 4.954]]}}, "structure_relaxed_by_dft": {"cubic_cell_side_angstrom": 10.809, "positions_angstrom": {"Ge": [[5.238, 0.967, 1.914], [3.187, 2.299, 7.679], [6.736, 5.702, 10.408]], "In": [[7.549, 0.94, 7.609], [8.29, 9.177, 10.111], [2.644, 2.775, 0.282], [10.592, 2.216, 8.06], [1.258, 2.334, 3.277], [2.463, 10.395, 5.626], [9.178, 6.276, 8.413], [10.575, 8.684, 3.561], [6.124, 8.296, 7.947], [8.737, 0.754, 1.888], [5.626, 8.64, 1.091], [7.159, 2.66, 10.379], [4.716, 0.009, 9.486], [8.494, 3.842, 3.017], [1.574, 4.995, 8.518], [0.414, 0.441, 10.461], [6.677, 9.725, 4.608], [3.313, 4.772, 5.371], [10.296, 4.113, 0.425], [5.429, 1.943, 5.083], [2.456, 9.981, 1.679], [8.494, 3.688, 6.534], [3.041, 7.801, 7.46], [3.483, 6.163, 0.128]], "O": [[6.522, 3.083, 6.549], [8.75, 2.823, 1.024], [8.394, 5.701, 0.246], [2.211, 7.053, 9.338], [1.753, 1.134, 1.399], [0.518, 2.583, 10.095], [4.288, 9.356, 8.135], [3.878, 8.785, 5.594], [10.063, 7.244, 6.766], [8.597, 2.62, 8.632], [7.674, 8.428, 1.196], [9.983, 5.224, 2.24], [10.316, 4.574, 7.303], [9.033, 4.936, 4.87], [6.13, 1.437, 9.064], [10.465, 10.604, 2.814], [7.447, 7.121, 9.206], [10.053, 9.7, 5.453], [1.482, 9.102, 6.954], [6.21, 9.401, 9.939], [3.231, 1.544, 9.289], [1.294, 3.746, 1.73], [10.261, 7.963, 1.427], [3.627, 8.148, 1.669], [4.39, 2.443, 1.501], [3.648, 1.202, 6.399], [10.082, 8.244, 9.259], [6.627, 2.903, 3.416], [4.028, 3.264, 4.124], [3.645, 5.03, 1.9], [0.513, 6.829, 4.033], [7.642, 5.653, 6.912], [6.561, 4.49, 9.116], [3.048, 6.305, 3.999], [8.617, 7.664, 3.824], [3.993, 3.839, 7.229], [5.489, 5.487, 5.332], [6.24, 4.25, 0.737], [6.325, 0.32, 6.079], [1.452, 9.467, 10.77], [1.134, 1.081, 4.912], [2.107, 9.345, 3.633], [8.036, 0.272, 3.82], [0.136, 0.198, 8.361], [6.772, 0.965, 1.098], [2.997, 4.401, 9.892], [9.242, 0.078, 0.011], [7.095, 5.627, 2.99], [4.376, 10.58, 0.858], [1.957, 5.936, 6.655], [9.909, 2.328, 3.423], [1.625, 6.465, 1.075], [4.791, 6.583, 7.883], [1.272, 4.296, 4.476], [9.297, 1.712, 6.305], [1.601, 3.03, 7.484], [5.73, 8.379, 3.302], [5.432, 6.761, 0.108], [8.336, 9.782, 7.976], [6.87, 8.127, 5.961], [10.741, 5.621, 9.787], [5.002, 0.385, 3.547]], "Sn": [[5.748, 4.893, 7.311], [5.252, 4.104, 2.539], [10.321, 9.263, 7.404], [1.549, 5.514, 2.788], [8.642, 6.827, 1.957], [0.08, 5.727, 5.642], [0.635, 7.609, 10.603], [3.789, 8.08, 3.742], [9.881, 0.7, 4.648], [7.325, 6.447, 4.936]]}}, "run_times": ["melt and quench on the learned potential PET-MAD-S 1.6 (with VASP's single points, to correct its pressure), 6 runs (99 atoms): 2,175 to 3,750 s each on 16 vCPUs (AMD EPYC, Intel Xeon).", "r²SCAN+rVV10 relaxation in VASP, 6 runs (99 atoms): 919 to 7,560 s each on 16 vCPUs (AMD EPYC).", "r²SCAN response to a field in VASP, 4 runs (99 atoms): 1,264 to 3,083 s each on 16 vCPUs (AMD EPYC, Intel Xeon).", "r²SCAN+rVV10 force constants in VASP, 4 runs (99 atoms): 1,173 to 1,636 s each on 16 vCPUs (AMD EPYC, Intel Xeon).", "r²SCAN+rVV10 elastic constants in VASP, 6 runs (99 atoms): 1,299 to 3,256 s each on 16 vCPUs (AMD EPYC, Intel Xeon).", "HSE06 levels in VASP, 4 runs (99 atoms): 237 to 409 s each on 16 vCPUs (AMD EPYC).", "r²SCAN optical spectrum in VASP, 4 runs (99 atoms): 924 to 2,127 s each on 16 vCPUs (AMD EPYC, Intel Xeon)."]}